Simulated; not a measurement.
{"formula": "Sr2Sc2Bi2P", "space_group": "I4/mmm", "property": "orbital make-up of the electronic states", "method": {"name": "r²SCAN+rVV10, with Löwdin's projections of the states", "program": "our DFT code", "known_error": "In our tests on 61 crystals, our DFT code and VASP agreed within 0.05 eV on a centre and 1 point on a share nine times in ten, but another choice of orbitals often changes a share by 10 to 60% of itself, and typically moves a centre by 0.1 eV, or by 0.3 for an early metal's d and 0.7 for a metal's p."}, "notes": ["Our DFT code projects the states on free atoms' orbitals, made orthogonal by Löwdin's method, and our own script averages over energy, so counts and shares are approximate.", "A shell's centre is the mean energy of the middle 80% of its filled states, over all its element's atoms, and its marks are the means around their 10% and 90% points. Its count includes its share of the bonds, so a formally empty shell has one too.", "Energies are from the Fermi level, and states are counted down to −17 eV. A shell may have gaps between its marks, so its centre is a mean and needn't be a level. Weight in a distant band can pull a mark far out, and the centre too.", "Densities of states are of both spins, and are converged to about 5%, except beside narrow peaks and in dips. Those at the Fermi level are averaged over about 0.1 eV, so beside a steep edge they take in its tail.", "The rest of the states lies in shells that aren't named, such as most elements' outer s, or in no orbital, as between the atoms. Most metals' empty p shells aren't projected on, so their neighbours' counts and shares take in part of that weight.", "The empty d shell of Sr is projected on for the shares, and not for the counts.", "The d shells of Sr and Sc are wide enough to take in part of the neighbours' states, so their weight in the filled states and at the Fermi level can be too high.", "These states are calculated without spin–orbit coupling, which would split Bi 6p."], "structure": {"cell": {"a": 4.951, "c": 17.056}, "sites": [["Sr", "4e", 0, 0, 0.1723], ["Sc", "4c", 0, 0.5, 0], ["Bi", "4e", 0, 0, 0.3743], ["P", "2a", 0, 0, 0]], "relaxed_in": "r²SCAN+rVV10", "starting_structure": "a calculated one from the Alexandria database"}, "values": {"filled_shells": {"Sc 3d": {"electrons_per_atom": 1.9, "centre_eV": -2.76, "lower_mark_eV": null, "upper_mark_eV": -0.2}, "Bi 6s": {"electrons_per_atom": 1.8, "centre_eV": -11.33, "lower_mark_eV": -11.7, "upper_mark_eV": -10.8}, "Bi 6p": {"electrons_per_atom": 4.5, "centre_eV": -2.82, "lower_mark_eV": -4.3, "upper_mark_eV": -1.9}, "P 3p": {"electrons_per_atom": 4.3, "centre_eV": -3.84, "lower_mark_eV": -5.0, "upper_mark_eV": -2.3}}, "states_at_the_fermi_level_per_eV_per_atom": 0.7, "mean_states_per_eV_per_atom_in_ranges_from_the_fermi_level": {"−1.5 to 0 eV": 0.14, "−0.3 to 0 eV": 0.33, "0 to 0.3 eV": 1.26, "0 to 1.5 eV": 1.07}, "shares_at_the_fermi_level_percent": {"Sc 3d": 64, "Sr 4d": 23, "Bi 6p": 3, "P 3p": 2, "Bi 6s": 1, "the rest": 8}, "states_at_the_fermi_level_per_eV_per_atom_of_its_element": {"Sr 4d": 0.56, "Sc 3d": 1.57, "Bi 6s": 0.013, "Bi 6p": 0.064, "P 3p": 0.077}}, "ground_state": {"method": "r²SCAN+rVV10", "program": "our DFT code", "energy_above_hull_meV_per_atom": 33, "magnetic_order": "none"}, "notes_on_the_results": {"notes": ["Part of Sc 3d lies far down, among the s bands, which pull its lower mark down to −7.2 eV, so that isn't given as a value.", "Within 1.5 eV of the Fermi level the density of states, per eV and atom and averaged over about 0.1 eV, is highest (1.48) at +0.25 eV. It stays above half of that from +0.03 to +0.93 eV. Within 1.5 eV of the Fermi level it is lowest (0.019) at −0.85 eV."]}, "run_times": {"this_property": ["Our DFT code, r²SCAN+rVV10 single point with density of states, 2 runs (7 atoms, 8×8×8 k-mesh, 14×14×14 k-mesh for the density of states): 20 to 24 s each on 16 vCPUs (AMD EPYC).", "Of these, the runs added for the analysis of the shells (methods run: r²SCAN+rVV10) used 5.3 vCPU-minutes.", "Of these, the runs added for the analysis of the Fermi level (methods run: r²SCAN+rVV10) used 6.4 vCPU-minutes.", "A calculation may also rest on runs that weren't added for it."]}}